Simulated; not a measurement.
{"formula": "Hf2PtAl3", "space_group": "R-3m", "property": "surface energy and work function", "of": {"face": "(0 1 -1 2)", "terminations": ["Hf, with PtAl at 0.93 Å beneath it as cut", "2 Al, with Hf at 0.92 Å beneath it as cut"]}, "method": {"name": "r²SCAN on a slab", "program": "dft", "known_error": "In our r²SCAN tests on four faces of Fe and Ni, work functions were 0.25 to 1.0 eV too low, and Fe's mean surface energy matched measurement; other magnets' are untested."}, "notes": ["The slab was started in the crystal's magnetic order, and no other was tried at the face.", "The surface stress is rough: in our test on one face of a metal, it went from 0.8 to 1.9 N/m with the mesh and the thickness.", "The slab's two sides differ, so its energy and stress are their means, and any pair of numbers is in the order of the terminations.", "The slab is bare and stoichiometric. A learned potential (PET-OMat) chose its cut and starting positions, from which r²SCAN relaxed it, with its middle held. A reconstruction may have been missed, and no other thickness was tried.", "The values leave out spin–orbit coupling."], "caution": "The crystal's structure or ground state is in some doubt; see the notes after the results.", "structure": {"cell": {"a": 5.267, "c": 12.598}, "sites": [["Hf", "6c", 0, 0, 0.3742], ["Pt", "3a", 0, 0, 0], ["Al", "9d", 0.5, 0, 0.5]], "relaxed_in": "r²SCAN", "starting_structure": "a calculated one, made by putting other elements into a structure from the Materials Project or the Crystallography Open Database and relaxing it with the learned potential PET-OMat", "slab": {"atoms": 36, "thickness_A": 11.1, "surface_cell": {"a": 5.27, "b": 10.37, "gamma": 90.0}}}, "values": {"mean_surface_energy_J_per_m2": 2.12, "work_function_eV": [3.53, 4.45], "mean_tensile_surface_stress_averaged_over_directions_N_per_m": 2.3, "outer_atoms_move_out_from_slab_middle_A": [{"Hf": -0.27}, {"Al": -0.04}]}, "ground_state": {"method": "r²SCAN", "program": "dft", "energy_above_hull_meV_per_atom": 9, "magnetic_order": "antiferromagnetic", "kind_of_order_is_decided_in_this_method": false}, "notes_on_the_results": {"notes": ["The cut breaks 29.3 Hf–Al (3.02 to 3.07 Å), 7.3 Al–Al (2.63 Å), 7.3 Hf–Hf (3.21 Å), 7.3 Hf–Pt (3.08 Å) and 7.3 Pt–Al (2.59 Å) bonds per nm², for the two new faces together.", "Another cut of this face gives 2.11 J/m², as the mean of its two sides.", "Another cut of this face gives 2.12 J/m².", "The remaining notes are on the crystal's structure and ground state.", "The crystal lies 9 meV per atom above another structure of this formula, one from our own calculations in space group Ama2.", "The magnetic order is undecided, since the lowest states are too close to rank with confidence. Only some starts reach its moments, and DFT often gives such a metal moments that the real one lacks, so this one's may not be real.", "Spin–orbit coupling takes the ground state's density of states at the Fermi level from 0.35 to 0.46 per eV per atom.", "Spin–orbit coupling takes the ground state's largest spin moment from 0.22 to 0.07 μB."]}, "run_times": {"this_property": ["The learned potential PET-OMat, first guess at the structure, which DFT may not use (12 atoms): 9 s on 4 vCPUs (AMD EPYC).", "The learned potential PET-OMat, screening and relaxations of candidate slabs, 4 runs (at most 96 atoms): from 47 s (1 face) to 3.7 min (12 faces) on 16 vCPUs (AMD EPYC), summing to 6.5 min.", "r²SCAN relaxation in a fixed cell, 4 runs (36 atoms, spin-polarised, cell with vacuum): from 81 s (28 k-points, 5 steps) to 8.9 min (28 k-points, 7 steps) on 16 vCPUs (AMD EPYC), summing to 16 min.", "r²SCAN relaxation in a fixed cell (24 atoms, 49 k-points, spin-polarised, cell with vacuum, 5 steps): 3.0 min on 4 vCPUs (AMD EPYC 9R45).", "r²SCAN single point, 4 runs (36 atoms, spin-polarised, cell with vacuum): from 3.1 min to 5.1 min (both of those: 66 k-points) on 16 vCPUs (AMD EPYC), summing to 16 min.", "r²SCAN single point, 4 runs (spin-polarised): from 3.2 min (12 atoms, 1,188 k-points) to 9.7 min (12 atoms, 1,232 k-points) on 4 vCPUs, summing to 22 min.", "Together these used 12 vCPU-hours.", "These runs were for 5 cuts of its faces together."]}}